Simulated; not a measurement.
{"formula": "Dy2Cu12Ga5", "space_group": "R-3m", "property": "electric field gradients and quadrupole couplings", "method": {"name": "r²SCAN", "program": "our DFT code", "known_error": "In our tests on 74 crystals, 83 quadrupole couplings of various elements lay typically 10% from the measured ones, and within 25% four times in five, though small ones can be far off."}, "notes": ["The gradients are for atoms at rest. Vzz is the tensor's principal value of largest size. A coupling is the size of eQVzz/h, for the isotope's tabulated quadrupole moment Q (Stone, IAEA, INDC(NDS)-0833, 2021). A site's number counts its element's sites in the structure's order.", "In our tests on five metals of lanthanides with 4f in the core, each relaxed in both codes, our DFT code's and VASP's gradients at atoms other than the lanthanide and Pt differed by up to a quarter, and small ones and their asymmetries by more.", "Any hyperfine field from the 4f moments of Dy is left out.", "The remaining notes are on the crystal's structure and ground state.", "Dy is calculated as trivalent, with its 4f electrons held in the core, so their moment and levels are left out. Its PAW file is pslibrary's, regenerated with an added f projector that was set by agreement with VASP."], "caution": "Some of these results are doubtful; see the notes after them.", "structure": {"cell": {"a": 8.612, "c": 12.557}, "sites": [["Dy", "6c", 0, 0, 0.3458], ["Cu", "18f", 0.3023, 0, 0], ["Cu", "18h", 0.1639, 0.8361, 0.487], ["Ga", "6c", 0, 0, 0.0972], ["Ga", "9d", 0.5, 0, 0.5]], "relaxed_in": "r²SCAN", "starting_structure": "a calculated one from the Materials Project"}, "values": {"sites": {"Dy": {"Vzz_1e21_V_per_m2": null}, "Cu1": {"Vzz_1e21_V_per_m2": 2.11, "asymmetry": 0.58, "Vzz_axis": "at right angles to c", "isotope": "63Cu", "quadrupole_coupling_size_MHz": 11.2, "highest_NQR_line_MHz": 5.9}, "Cu2": {"Vzz_1e21_V_per_m2": 2.75, "asymmetry": 0.19, "Vzz_axis": "towards a neighbouring Ga", "isotope": "63Cu", "quadrupole_coupling_size_MHz": 14.6, "highest_NQR_line_MHz": 7.36}, "Ga1": {"Vzz_1e21_V_per_m2": -6.82, "asymmetry": 0.0, "isotope": "69Ga", "quadrupole_coupling_size_MHz": 28.2, "highest_NQR_line_MHz": 14.1}, "Ga2": {"Vzz_1e21_V_per_m2": 5.32, "asymmetry": 0.6, "isotope": "69Ga", "quadrupole_coupling_size_MHz": 22.0, "highest_NQR_line_MHz": 11.6}}}, "ground_state": {"method": "r²SCAN", "program": "our DFT code", "energy_above_hull_meV_per_atom": 53, "magnetic_order_without_4f_moments": "none"}, "notes_on_the_results": {"notes": ["In 10²¹ V/m², Vzz comes out as +4.81 (asymmetry 0.00) at Dy. That isn't given as a value, since the 4f electrons are frozen as a round shell, which leaves out their own gradient.", "By Löwdin's projections, Cu1's d orbitals hold 9.74 electrons, and dxy + dx²−y² − (dxz + dyz)/2 − dz² is −0.02, with z along the axis of Vzz; Cu2's d orbitals hold 9.73 electrons, and dxy + dx²−y² − (dxz + dyz)/2 − dz² is +0.01, with z along the axis of Vzz. These counts move charge from anions to cations, so they compare only between sites with like neighbours, and to about 0.03 electron. A positive imbalance makes Vzz more positive, but uneven p orbitals, which aren't counted, often outweigh it.", "At Ga1 and Ga2, a coarser mesh of k-points may change the gradient by up to a quarter, or by 0.04 × 10²¹ V/m² where it is small."]}, "run_times": {"this_property": ["Our DFT code, r²SCAN single point with electric field gradients, 2 runs (19 atoms): 14 s (400 k-points) and 41 s (864 k-points) on 16 vCPUs (AMD EPYC).", "Our DFT code, r²SCAN single point (19 atoms, 400 k-points): 29 s on 16 vCPUs (AMD EPYC).", "Together these used 22 vCPU-minutes."]}}